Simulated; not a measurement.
{"formula": "Ca14Zn4Al12O35", "space_group": "F23", "property": "elastic stiffness", "method": {"name": "r²SCAN, from the stresses under strains of about 1% with the atoms relaxed, at 0 K", "program": "dft", "known_error": "In our tests of r²SCAN on semiconductors and insulators without moments, the bulk modulus was typically 6% from the measured one (167 crystals), and the shear modulus 4%, mostly too high (57). The strained cells have tetrahedra with Blöchl's correction."}, "notes": ["The constants are the independent ones, in Voigt's notation.", "The first three moduli are a polycrystal's, as Hill's means of Reuss's and Voigt's bounds, and they give the sound speeds and the Debye temperature. The hydrostatic bulk modulus is a single crystal's, in the limit of zero pressure. The minimum conductivity is Cahill's estimate of what vibrations alone would carry in the same solid fully disordered, at high temperature, and isn't the crystal's.", "An elastically stable crystal can still have unstable vibrations.", "The remaining notes are on the crystal's structure and ground state.", "The gap of an oxide of Zn, Cd, In or tetravalent Sn in r²SCAN is often half the real one."], "values": {"bulk_modulus_GPa": 120, "shear_modulus_GPa": 53.7, "young_modulus_GPa": 140, "poisson_ratio": 0.31, "elastically_stable": true, "elastic_constants_GPa": {"C11": 186, "C12": 86.7, "C44": 56.6}, "density_g_per_cm3": 3.46, "hydrostatic_bulk_modulus_GPa": 120, "bulk_modulus_bounds_GPa": [120, 120], "shear_modulus_bounds_GPa": [53.6, 53.8], "universal_anisotropy_index": 0.02, "bulk_over_shear_modulus": 2.23, "young_moduli_along_x_y_z_GPa": [131, 131, 131], "linear_compressibilities_along_x_y_z_per_TPa": [2.78, 2.78, 2.78], "longitudinal_sound_speed_km_per_s": 7.44, "transverse_sound_speed_km_per_s": 3.94, "mean_sound_speed_km_per_s": 4.4, "debye_temperature_K": 563, "minimum_lattice_thermal_conductivity_W_per_m_K": 1.6}, "structure": {"cell": {"a": 14.854}, "sites": [["Ca", "16e", 0.1139, 0.1139, 0.1139], ["Ca", "16e", 0.887, 0.887, 0.887], ["Ca", "24f", 0.2824, 0, 0], ["Zn", "16e", 0.3278, 0.3278, 0.3278], ["Al", "4a", 0, 0, 0], ["Al", "4b", 0.5, 0.5, 0.5], ["Al", "16e", 0.6382, 0.6382, 0.6382], ["Al", "24g", 0.5064, 0.25, 0.25], ["O", "4c", 0.25, 0.25, 0.25], ["O", "16e", 0.5684, 0.5684, 0.5684], ["O", "24f", 0.1298, 0, 0], ["O", "48h", 0.0562, 0.1492, 0.2527], ["O", "48h", 0.0768, 0.2395, 0.6516]], "relaxed_in": "r²SCAN", "starting_structure": "a calculated one from the Materials Project"}, "ground_state": {"method": "r²SCAN", "program": "dft", "energy_above_hull_meV_per_atom": 64, "magnetic_order": "none"}, "run_times": {"this_property": ["r²SCAN relaxation in a fixed cell for the elastic constants, 3 runs (65 atoms, 7×7×7 k-mesh): from 37 s (2 steps) to 7.1 min (8 steps) on 16 vCPUs, summing to 11 min.", "r²SCAN single point for the elastic constants (65 atoms, 7×7×7 k-mesh): 41 s on 16 vCPUs (AMD EPYC).", "Together these used 3.2 vCPU-hours."]}}